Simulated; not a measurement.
{"formula": "TbNiGe2", "space_group": "Cmcm", "property": "orbital make-up of the electronic states", "method": {"name": "r²SCAN, with Löwdin's projections of the states", "program": "our DFT code", "known_error": "In our tests on 61 crystals, our DFT code and VASP agreed within 0.05 eV on a centre and 1 point on a share nine times in ten, but another choice of orbitals often changes a share by 10 to 60% of itself, and typically moves a centre by 0.1 eV, or by 0.3 for an early metal's d and 0.7 for a metal's p."}, "notes": ["Our DFT code projects the states on free atoms' orbitals, made orthogonal by Löwdin's method, and our own script averages over energy, so counts and shares are approximate.", "A shell's centre is the mean energy of the middle 80% of its filled states, over all its element's atoms, and its marks are the means around their 10% and 90% points. Its count includes its share of the bonds, so a formally empty shell has one too.", "Energies are from the Fermi level, and states are counted down to −12 eV, or −17 for Tb 5d, Ge 4s and Ge 4p. A shell may have gaps between its marks, so its centre is a mean and needn't be a level. Weight in a distant band can pull a mark far out, and the centre too.", "Densities of states are of both spins, and are converged to about 5%, except beside narrow peaks and in dips. Those at the Fermi level are averaged over about 0.1 eV, so beside a steep edge they take in its tail.", "The rest of the states lies in shells that aren't named, such as most elements' outer s, or in no orbital, as between the atoms. Most metals' empty p shells aren't projected on, so their neighbours' counts and shares take in part of that weight.", "The d shell of Tb is wide enough to take in part of the neighbours' states, so its weight in the filled states and at the Fermi level can be too high.", "The remaining notes are on the crystal's structure and ground state.", "Tb is calculated as trivalent, with its 4f electrons held in the core, so their moment and levels are left out. Its PAW file is pslibrary's, regenerated with an added f projector that was set by agreement with VASP."], "caution": "The crystal's structure or ground state is in some doubt; see the notes after the results.", "values": {"filled_shells": {"Tb 5d": {"electrons_per_atom": 2.2, "centre_eV": -2.9, "lower_mark_eV": -8.7, "upper_mark_eV": -0.5}, "Ni 3d": {"electrons_per_atom": 8.9, "centre_eV": -2.43, "lower_mark_eV": -3.9, "upper_mark_eV": -1.2}, "Ge 4s": {"electrons_per_atom": 1.4, "centre_eV": -9.28, "lower_mark_eV": -11.6, "upper_mark_eV": -4.4}, "Ge 4p": {"electrons_per_atom": 2.9, "centre_eV": -3.66, "lower_mark_eV": -7.7, "upper_mark_eV": -1.1}}, "states_at_the_fermi_level_per_eV_per_atom": 0.39, "mean_states_per_eV_per_atom_in_ranges_from_the_fermi_level": {"−1.5 to 0 eV": 0.52, "−0.3 to 0 eV": 0.4, "0 to 0.3 eV": 0.34, "0 to 1.5 eV": 0.3}, "shares_at_the_fermi_level_percent": {"Ni 3d": 30, "Tb 5d": 30, "Ge 4p": 28, "Ge 4s": 7, "the rest": 6}, "states_at_the_fermi_level_per_eV_per_atom_of_its_element": {"Tb 5d": 0.46, "Ni 3d": 0.46, "Ge 4s": 0.055, "Ge 4p": 0.22}}, "structure": {"cell": {"a": 4.098, "b": 16.622, "c": 4.131}, "sites": [["Tb", "4c", 0, 0.1084, 0.25], ["Ni", "4c", 0, 0.3207, 0.25], ["Ge", "4c", 0, 0.4582, 0.25], ["Ge", "4c", 0, 0.7491, 0.25]], "relaxed_in": "r²SCAN", "starting_structure": "a measured one from the Crystallography Open Database"}, "ground_state": {"method": "r²SCAN", "program": "our DFT code", "energy_above_hull_meV_per_atom": 0, "magnetic_order_without_4f_moments": "none"}, "notes_on_the_results": {"notes": ["Within 1.5 eV of the Fermi level the density of states, per eV and atom and averaged over about 0.1 eV, is highest (0.79) at the lower end of that range. Within 1.5 eV of the Fermi level it is lowest (0.25) at +1.05 eV.", "The remaining notes are on the crystal's structure and ground state.", "Learned potentials relaxed some other structures of this formula and put them higher, and DFT didn't calculate them, so one may still be lower."]}, "run_times": {"this_property": ["Our DFT code, r²SCAN single point with density of states (8 atoms, 9×9×9 k-mesh, 4,624-point k-mesh for the density of states): 30 s on 16 vCPUs (AMD EPYC)."]}}